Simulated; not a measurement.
{"material": "amorphous SiO₂/largely crystalline HfO₂ with an oxide layer of Pm", "family": "dipole layers between amorphous silica and largely crystalline hafnia", "design": {"dopant": "Pm", "codopant": null, "share": 50}, "added_cations_1e14_per_cm2": {"Pm": 7.26}, "method": "Learned potentials made this structure. NEP89 quenched the two films, and PET-MAD relaxed them, and then, with every mass set to 25 u, melted the middle of the stack at 5000 K, held it at 3200 K for 4.5 ps, cooled it to 1400 K in 9 ps and then to 100 K, and relaxed it. r²SCAN in our DFT code at 500 eV (PAW, Γ point, dipole correction) then relaxed it for up to 12 steps, towards 0.12 eV/Å. Atoms tagged 0 stayed where the potentials put them, and those tagged 2 moved as one body. The undoped stacks' and crystalline oxides' values were calculated beforehand in our DFT code, with the same PAW files. A threshold shift is the vacuum step of a blank, which is the same stack with a layer of HfO₂, less this stack's. The learned potential is poor for open 4f shells, so it melted La in place of Pm, and only the DFT relaxation tells the two apart. There Pm is trivalent, with its 4f electrons held in the core, so their levels are left out of the gap.", "check_against_measurements": "This method missed its check: for six elements, differences between mean shifts were 0.32 V off, where 0.25 was allowed and predicting no change gives 0.44. That supports a large change's direction, and not its size. The other quantities are unchecked. No measured shift was compared for Pm.", "limits": "There is no silicon channel, gate metal or fixed charge, and the layer was put at the interface by hand. The potentials have no explicit long-range electrostatics. PET-MAD's energies favour large dipoles more than r²SCAN's do, so it probably exaggerates differences between layers. The slab's free faces can set its gap. The melt's height is fixed by an assumed volume for each oxide, which the added thickness mostly repeats.", "note": "This is one small glass. Its step scatters from glass to glass by 0.6 to 1.2 V, depending on the layer, so only the mean of many is a prediction. A state's shares are as our DFT code divides it among the atoms, and another division would give other shares.", "caution": "Some of these results are doubtful; see the notes after them.", "zero_of_the_shifts": "The blank only adds HfO₂ to HfO₂, which should shift nothing, yet its vacuum step lies 0.26 ± 0.05 V from that of the stack with no layer, for an unknown cause. So the zero of these shifts is unsure by about that much, and those from the blank were mostly more negative than the measured ones.", "threshold_shift_of_all_cells_V": {"mean": -0.532, "standard_error": 0.08, "cells": 127, "mean_from_the_stack_with_no_layer": -0.267}, "r2SCAN": {"vacuum_step_hafnia_less_silica_eV": -2.037, "slab_gap_eV": 3.456, "highest_filled_state_shares": {"Si": 0.01, "O": 0.95, "Hf": 0.0, "Pm": 0.04}, "lowest_empty_state_shares": {"Si": 0.0, "O": 0.41, "Hf": 0.59, "Pm": 0.0}, "threshold_shift_V": -0.268, "largest_force_left_eV_per_angstrom": 0.225, "dopants": {"Pm": {"effective_coordination_number": 5.28, "oxygen_bond_angstrom": 2.357, "share_of_its_oxygens_on_Si": 0.54, "share_of_its_oxygens_on_Hf": 0.46}}, "Si_O_Si_bridges": 41, "oxygens_on_one_Si": 14, "O_O_bonds": 0}, "structure_from_the_learned_potentials": {"cell_angstrom": [10.5, 10.5, 29.0], "elements": "Si O Si Si Si O O Si O O Si O O O O O Si O Si O O O O Si O Si Si O O O O Si O O O Si Si Si O O O Si Si Si Si O Si O O O O O O Si O O Si O O O O O O O O O Si O O Si O O Hf Hf O O O O Hf O Hf O O O O O O O Hf O O O O Hf Hf O O O Hf Hf O O Hf Hf O O O Hf O O O O O O O Hf Hf O Hf O O O O O O O O Hf O Hf O Hf Hf O O Hf O Hf O Hf O Hf Hf O O O Pm Pm Pm O Pm O Pm O Pm Pm O O O O Pm O O O", "tags": "00010100000110000111010101100011010000111011011010101100001101001110101121222121112211121121222212212221221122112221221111221112121121122122111111111111111111111111", "positions_angstrom": [[4.517, 4.554, 6.008], [3.075, 4.313, 6.702], [4.161, 9.939, 6.026], [0.527, 6.178, 15.523], [8.043, 7.101, 6.091], [4.186, 0.64, 10.075], [4.951, 3.144, 5.352], [3.866, 0.668, 8.506], [1.1, 3.578, 8.368], [8.564, 9.489, 8.457], [5.426, 1.963, 6.369], [9.076, 7.767, 10.505], [9.932, 3.546, 10.334], [9.339, 2.092, 8.097], [1.422, 2.11, 6.261], [8.844, 5.83, 5.495], [1.598, 0.598, 6.842], [10.471, 7.544, 16.149], [4.06, 0.77, 11.692], [3.784, 7.347, 11.136], [9.036, 8.365, 6.153], [4.139, 4.731, 10.824], [6.899, 2.22, 6.934], [8.889, 4.823, 13.615], [2.257, 0.732, 8.32], [4.882, 6.209, 10.886], [8.778, 9.327, 10.051], [7.51, 6.721, 7.589], [4.508, 1.939, 7.723], [8.569, 0.456, 6.2], [3.106, 3.394, 16.081], [6.096, 7.257, 13.478], [5.689, 4.797, 7.115], [3.614, 4.526, 13.387], [2.621, 10.382, 5.806], [6.006, 6.187, 7.888], [9.541, 4.578, 6.21], [8.461, 1.982, 6.715], [7.367, 9.783, 10.732], [5.736, 6.208, 9.481], [9.984, 10.257, 10.552], [9.264, 9.726, 6.99], [3.368, 3.884, 11.956], [1.592, 3.572, 16.64], [1.624, 3.633, 6.815], [10.39, 8.07, 12.823], [9.727, 7.034, 11.79], [5.227, 0.574, 5.554], [7.658, 4.015, 14.214], [0.638, 4.596, 5.951], [4.022, 2.376, 12.084], [5.017, 7.252, 7.167], [2.763, 0.051, 12.336], [6.963, 10.093, 12.276], [9.304, 4.631, 7.844], [4.519, 5.859, 5.017], [5.155, 7.275, 5.54], [0.322, 10.137, 7.034], [9.712, 5.407, 14.904], [5.497, 0.29, 12.307], [6.736, 7.377, 5.156], [8.668, 6.038, 12.546], [4.384, 8.617, 5.119], [4.37, 9.854, 7.665], [1.774, 6.415, 14.536], [0.387, 5.932, 11.292], [0.32, 4.333, 11.48], [8.979, 3.137, 5.693], [1.924, 3.067, 18.195], [10.008, 3.449, 8.729], [5.954, 6.286, 12.155], [9.988, 3.834, 12.812], [3.75, 2.902, 22.462], [1.863, 6.562, 19.792], [8.993, 1.492, 21.977], [3.752, 1.53, 23.937], [2.003, 4.02, 22.16], [4.974, 9.412, 17.644], [0.251, 2.906, 22.458], [7.44, 2.56, 20.372], [5.489, 1.857, 19.882], [8.982, 4.067, 17.489], [5.499, 1.492, 21.976], [3.748, 6.79, 23.908], [8.898, 9.324, 19.113], [0.314, 7.983, 20.268], [6.724, 0.187, 19.398], [2.005, 9.277, 22.148], [5.818, 6.028, 19.881], [3.794, 0.378, 20.138], [7.251, 4.351, 23.981], [3.317, 5.52, 18.892], [3.747, 4.348, 23.983], [0.254, 8.16, 22.429], [5.499, 5.498, 23.546], [8.999, 4.017, 22.166], [0.326, 0.258, 19.925], [3.756, 9.586, 23.967], [9.003, 0.236, 23.554], [0.381, 9.43, 18.362], [5.498, 4.018, 22.171], [0.253, 4.35, 23.975], [7.253, 8.157, 22.433], [4.052, 3.867, 17.969], [0.25, 6.79, 23.9], [5.496, 6.745, 21.954], [3.647, 2.84, 20.312], [9.026, 7.037, 19.762], [5.508, 9.275, 22.151], [2.003, 6.75, 21.95], [2.692, 8.903, 15.281], [5.1, 4.835, 16.504], [7.248, 1.532, 23.938], [0.255, 9.588, 23.967], [0.252, 1.531, 23.928], [8.714, 0.673, 20.033], [3.755, 8.158, 22.43], [7.248, 6.79, 23.909], [5.662, 0.67, 16.574], [3.686, 7.824, 20.316], [7.784, 5.353, 19.821], [9.099, 1.828, 18.561], [8.995, 6.747, 21.951], [7.257, 9.587, 23.972], [7.33, 9.893, 16.551], [5.633, 4.098, 19.221], [2.119, 0.138, 18.172], [2.002, 5.498, 23.539], [1.169, 5.157, 16.681], [7.248, 2.904, 22.464], [0.278, 2.859, 20.375], [6.985, 8.805, 18.279], [9.0, 5.498, 23.541], [1.994, 8.013, 18.313], [7.122, 7.831, 20.297], [5.506, 0.236, 23.555], [2.006, 1.494, 21.975], [9.171, 3.801, 19.404], [9.003, 9.275, 22.149], [2.006, 0.236, 23.553], [5.797, 7.009, 18.196], [1.936, 1.641, 19.772], [3.549, 9.346, 18.986], [6.74, 2.239, 16.135], [8.164, 0.376, 13.038], [10.271, 10.287, 16.735], [2.084, 0.482, 15.504], [5.161, 3.294, 14.524], [9.158, 8.978, 14.832], [0.636, 2.611, 15.815], [3.57, 7.015, 16.054], [6.865, 8.669, 13.085], [7.4, 5.497, 16.594], [4.596, 7.508, 14.041], [8.994, 1.904, 16.248], [10.405, 1.058, 12.222], [0.191, 0.169, 14.163], [4.745, 1.847, 17.986], [8.362, 7.294, 17.869], [1.771, 3.63, 11.558], [2.508, 8.104, 12.866], [0.009, 5.533, 19.556], [7.018, 6.794, 14.731], [4.465, 1.026, 15.122]]}, "structure_after_r2SCAN": {"cell_angstrom": [10.5, 10.5, 29.0], "elements": "Si O Si Si Si O O Si O O Si O O O O O Si O Si O O O O Si O Si Si O O O O Si O O O Si Si Si O O O Si Si Si Si O Si O O O O O O Si O O Si O O O O O O O O O Si O O Si O O Hf Hf O O O O Hf O Hf O O O O O O O Hf O O O O Hf Hf O O O Hf Hf O O Hf Hf O O O Hf O O O O O O O Hf Hf O Hf O O O O O O O O Hf O Hf O Hf Hf O O Hf O Hf O Hf O Hf Hf O O O Pm Pm Pm O Pm O Pm O Pm Pm O O O O Pm O O O", "tags": "00010100000110000111010101100011010000111011011010101100001101001110101121222121112211121121222212212221221122112221221111221112121121122122111111111111111111111111", "positions_angstrom": [[4.517, 4.554, 6.008], [3.075, 4.313, 6.702], [4.161, 9.939, 6.026], [0.615, 6.204, 15.406], [8.043, 7.101, 6.091], [4.278, 0.628, 10.052], [4.951, 3.144, 5.352], [3.866, 0.668, 8.506], [1.1, 3.578, 8.368], [8.564, 9.489, 8.457], [5.426, 1.963, 6.369], [9.067, 7.689, 10.396], [9.944, 3.4, 10.34], [9.339, 2.092, 8.097], [1.422, 2.11, 6.261], [8.844, 5.83, 5.495], [1.598, 0.598, 6.842], [10.549, 7.549, 16.146], [4.195, 0.787, 11.666], [3.549, 7.35, 11.029], [9.036, 8.365, 6.153], [4.04, 4.758, 10.681], [6.899, 2.22, 6.934], [8.932, 4.812, 13.544], [2.257, 0.732, 8.32], [4.703, 6.278, 10.777], [8.864, 9.278, 10.024], [7.51, 6.721, 7.589], [4.508, 1.939, 7.723], [8.569, 0.456, 6.2], [2.961, 3.043, 15.655], [5.964, 7.338, 13.282], [5.689, 4.797, 7.115], [3.669, 4.573, 13.27], [2.621, 10.382, 5.806], [6.006, 6.187, 7.888], [9.541, 4.578, 6.21], [8.461, 1.982, 6.715], [7.506, 9.81, 10.754], [5.657, 6.256, 9.443], [10.116, 10.14, 10.536], [9.264, 9.726, 6.99], [3.39, 3.901, 11.866], [1.461, 3.37, 16.2], [1.624, 3.633, 6.815], [10.362, 7.853, 12.726], [9.681, 6.888, 11.652], [5.227, 0.574, 5.554], [7.732, 4.01, 14.217], [0.638, 4.596, 5.951], [4.134, 2.415, 12.0], [5.017, 7.252, 7.167], [2.904, 0.079, 12.297], [7.088, 10.085, 12.283], [9.304, 4.631, 7.844], [4.519, 5.859, 5.017], [5.155, 7.275, 5.54], [0.322, 10.137, 7.034], [9.73, 5.632, 14.71], [5.664, 0.352, 12.275], [6.736, 7.377, 5.156], [8.577, 5.918, 12.391], [4.384, 8.617, 5.119], [4.37, 9.854, 7.665], [1.854, 6.484, 14.438], [0.337, 5.807, 11.134], [0.344, 4.238, 11.441], [8.979, 3.137, 5.693], [1.779, 2.793, 17.744], [10.008, 3.449, 8.729], [5.843, 6.393, 11.976], [10.022, 3.789, 12.793], [3.684, 2.598, 21.939], [1.784, 6.258, 19.302], [8.928, 1.187, 21.454], [3.686, 1.225, 23.413], [1.937, 3.715, 21.637], [4.955, 9.106, 17.106], [0.186, 2.601, 21.934], [7.382, 2.269, 19.873], [5.458, 1.54, 19.364], [8.874, 3.813, 17.044], [5.433, 1.187, 21.453], [3.682, 6.485, 23.384], [8.889, 8.997, 18.498], [0.254, 7.674, 19.747], [6.689, -0.101, 18.838], [1.939, 8.972, 21.625], [5.598, 5.733, 19.369], [3.714, 0.065, 19.641], [7.185, 4.046, 23.458], [3.432, 5.196, 18.765], [3.681, 4.043, 23.459], [0.188, 7.855, 21.905], [5.433, 5.193, 23.023], [8.933, 3.712, 21.642], [0.273, -0.084, 19.385], [3.691, 9.281, 23.443], [8.938, -0.069, 23.031], [0.37, 9.076, 17.672], [5.433, 3.713, 21.647], [0.187, 4.046, 23.452], [7.188, 7.852, 21.909], [3.902, 3.549, 17.614], [0.184, 6.485, 23.377], [5.43, 6.44, 21.431], [3.59, 2.531, 19.784], [8.94, 6.742, 19.226], [5.442, 8.97, 21.628], [1.937, 6.445, 21.427], [2.69, 8.878, 15.169], [4.889, 4.577, 16.166], [7.182, 1.227, 23.415], [0.189, 9.283, 23.443], [0.187, 1.226, 23.404], [8.731, 0.332, 19.499], [3.689, 7.853, 21.907], [7.182, 6.486, 23.386], [5.643, 0.418, 16.106], [3.686, 7.576, 19.828], [7.665, 5.08, 19.299], [9.037, 1.558, 18.078], [8.929, 6.442, 21.428], [7.191, 9.282, 23.448], [7.342, 9.675, 16.04], [5.603, 3.764, 18.679], [2.07, -0.147, 17.653], [1.936, 5.193, 23.016], [1.163, 4.979, 16.405], [7.182, 2.599, 21.94], [0.185, 2.528, 19.882], [6.946, 8.51, 17.726], [8.934, 5.193, 23.018], [2.052, 7.67, 17.857], [7.06, 7.581, 19.766], [5.44, -0.069, 23.032], [1.941, 1.189, 21.452], [9.065, 3.521, 18.953], [8.937, 8.97, 21.626], [1.94, -0.069, 23.029], [5.656, 6.723, 17.686], [1.842, 1.29, 19.275], [3.517, 9.056, 18.456], [6.65, 2.057, 15.77], [8.308, 0.354, 13.074], [10.225, 10.229, 16.215], [2.116, 0.426, 15.179], [5.02, 3.118, 14.338], [9.302, 8.944, 14.521], [0.469, 2.497, 15.313], [3.916, 7.003, 15.591], [7.019, 8.625, 13.06], [7.171, 5.157, 16.307], [4.502, 7.909, 13.634], [8.878, 1.78, 15.877], [10.42, 1.069, 12.085], [0.509, -0.206, 13.667], [4.637, 1.547, 17.499], [8.215, 6.936, 17.332], [1.788, 3.527, 11.549], [2.356, 8.294, 12.785], [-0.072, 5.232, 19.085], [6.407, 6.64, 14.675], [4.414, 0.893, 14.725]]}, "notes_on_the_results": {"known_limit": "Where our DFT code holds a lanthanide's 4f shell in the core, it uses pslibrary's PAW files with an added f projector. That projector was set by agreement with VASP, so a repeat in VASP isn't wholly independent. "}, "run_times": ["melt and quench of 2 cells with the learned potential PET-MAD, 64 runs (164 atoms): 2,072 to 5,028 s each on 4 vCPUs (AMD EPYC, Intel Xeon).", "r²SCAN relaxation in our DFT code, 128 runs (164 atoms): 156 to 1,005 s each on 16 vCPUs (AMD EPYC, Intel Xeon).", "HSE06 single point in our DFT code, 4 runs (164 atoms): 430 to 716 s each on 16 vCPUs (AMD EPYC, Intel Xeon)."]}